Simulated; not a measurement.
{"formula": "Sr4Ga(CN2)N3", "space_group": "P2_1/c", "property": "band gap under pressure", "method": {"name": "r²SCAN, from cells of slightly less and more volume with the shape and atoms relaxed, at 0 K", "program": "dft", "known_error": "In our tests of r²SCAN on nine mostly stiff crystals without moments, the gap's dE/d ln V was on average 1.0 eV from the measured one and its dE/dP 7 meV per GPa, though a soft crystal's error per GPa can be many times that."}, "notes": ["The remaining notes are on the crystal's structure and ground state.", "The gap in r²SCAN is typically 20 to 30% too narrow, by our tests."], "values": {"gap_slope_with_pressure_meV_per_GPa": 81.3, "gap_slope_with_log_volume_eV": -4.9, "least_direct_gap_slope_with_log_volume_eV": -4.88, "hydrostatic_bulk_modulus_GPa": 60.2}, "structure": {"cell": {"a": 13.493, "b": 7.43, "c": 7.439, "beta": 97.99}, "sites": [["Sr", "4e", 0.0189, 0.2487, 0.4943], ["Sr", "4e", 0.1799, 0.5286, 0.7834], ["Sr", "4e", 0.3293, 0.1562, 0.6666], ["Sr", "4e", 0.3541, 0.6795, 0.5156], ["Ga", "4e", 0.1445, 0.5165, 0.2911], ["C", "4e", 0.4536, 0.0527, 0.2956], ["N", "4e", 0.0039, 0.5052, 0.2568], ["N", "4e", 0.2186, 0.6538, 0.1414], ["N", "4e", 0.2226, 0.1406, 0.9571], ["N", "4e", 0.3773, 0.0048, 0.3564], ["N", "4e", 0.4757, 0.6055, 0.2775]], "relaxed_in": "r²SCAN", "starting_structure": "a measured one from the Crystallography Open Database"}, "ground_state": {"method": "r²SCAN", "program": "dft", "energy_above_hull_meV_per_atom": 0, "band_gap_eV": 1.91, "magnetic_order": "none"}, "notes_on_the_results": {"notes": ["With 2% less and more volume (steps of 0.02 in ln V), and the shape and atoms relaxed, the pressure changes by +1.30 and −1.11 GPa, which is a bulk modulus of 60.2 GPa. Each 1% of volume changes a by 0.36%, b by 0.30% and c by 0.27%, and the angles too.", "The r²SCAN gap changes by +95 meV when squeezed and by −101 meV when stretched, so dE/d ln V is −4.90 eV and dE/dP is 81.3 meV per GPa.", "The gap stays direct, so the least direct gap has nearly the same slope."]}, "run_times": {"this_property": ["r²SCAN relaxation in a fixed cell, 9 runs (44 atoms, 60 k-points): from 50 s (3 steps) to 1.9 min (6 steps) on 16 vCPUs, summing to 13 min.", "r²SCAN single point with band energies, 3 runs (44 atoms, bands at 38 k-points): from 24 s to 40 s (both of those: 12 k-points) on 16 vCPUs (AMD EPYC), summing to 91 s.", "Together these used 3.9 vCPU-hours."]}}